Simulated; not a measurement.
{"formula": "Pd12Au3In", "space_group": "P4/mmm", "property": "orbital make-up of the electronic states", "method": {"name": "r²SCAN, with Löwdin's projections of the states", "program": "our DFT code", "known_error": "In our tests on 61 crystals, our DFT code and VASP agreed within 0.05 eV on a centre and 1 point on a share nine times in ten, but another choice of orbitals often changes a share by 10 to 60% of itself, and typically moves a centre by 0.1 eV, or by 0.3 for an early metal's d and 0.7 for a metal's p."}, "notes": ["Our DFT code projects the states on free atoms' orbitals, made orthogonal by Löwdin's method, and our own script averages over energy, so counts and shares are approximate.", "The values leave out spin–orbit coupling."], "caution": "The crystal's structure or ground state is in some doubt; see the notes after the results.", "structure": {"cell": {"a": 3.981, "c": 15.788}, "sites": [["Pd", "1a", 0, 0, 0], ["Pd", "1b", 0, 0, 0.5], ["Pd", "2g", 0, 0, 0.2489], ["Pd", "4i", 0, 0.5, 0.1245], ["Pd", "4i", 0, 0.5, 0.3748], ["Au", "1c", 0.5, 0.5, 0], ["Au", "2h", 0.5, 0.5, 0.2496], ["In", "1d", 0.5, 0.5, 0.5]], "relaxed_in": "r²SCAN", "starting_structure": "a calculated one from the Alexandria database"}, "values": {"filled_shells": null, "shares_at_the_fermi_level_percent": null}, "ground_state": {"method": "r²SCAN", "program": "our DFT code", "energy_above_hull_meV_per_atom": 7, "magnetic_order": "ferromagnetic", "kind_of_order_is_decided_in_this_method": false}, "notes_on_the_results": {"notes": ["A run for this analysis departs from the ground state's: a moment differs by 0.27 μB. So one of the two isn't converged, or they are in different states. For that reason its figures, which follow, don't count as the crystal's values. Filled states per atom, of the shells that this analysis covers, with their centre, and in brackets their mean energies around the 10% and the 90% mark: Pd 4d, 9.3 electrons at −2.32 eV (−4.61 to −0.52); Au 5d, 9.7 electrons at −4.00 eV (−5.30 to −1.21); In 5s, 1.1 electrons at −6.39 eV (−7.93 to −1.75); In 5p, 1.9 electrons at −3.69 eV (−5.74 to −1.28). Energies are from the Fermi level, and states are counted down to −12 eV, or −17 for In 5s and In 5p. A shell may have gaps between its marks, and a little weight in a distant band can pull either one far out.", "A run for this analysis departs from the ground state's: a moment differs by 0.27 μB. So one of the two isn't converged, or they are in different states. For that reason its figures, which follow, don't count as the crystal's values. States at the Fermi level, per eV and per atom of each element: Pd 4d 1.162, Au 5d 0.155, In 5s 0.134 and In 5p 0.198. So the states there are 87% Pd 4d, 3% Au 5d, 1% In 5s, 1% In 5p and 8% in other orbitals. All the states, of both spins, per eV and atom: 1.001 at the Fermi level. Below it they average 1.297 over 0.3 eV and 1.782 over 1.5 eV, and above it 0.709 and 0.357. Within 1.5 eV of the Fermi level, and averaged over about 0.1 eV, that density is highest (2.09) at −1.35 eV. It is lowest (0.20) at +0.60 eV.", "The remaining notes are on the crystal's structure and ground state.", "DFT often gives a metal weak moments that the real one lacks, so this one's may not be real.", "Spin–orbit coupling takes the ground state's largest spin moment from 0.18 to 0.07 μB."]}, "run_times": {"this_property": ["Our DFT code, r²SCAN single point with density of states, 3 runs (16 atoms, 1,445-point k-mesh for the density of states, spin-polarised): from 1.9 min (243 k-points) to 2.2 min (784 k-points) on 16 vCPUs, summing to 6.2 min."]}}